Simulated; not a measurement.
{"formula": "LiMg4Os2H13", "space_group": "P6_3/mmc", "property": "point defect", "of": {"defect": "interstitial H"}, "method": {"name": "r²SCAN supercell at one k-point, searched from several starting structures in PBEsol, corrected for its size, and set against HSE06's band edges", "program": "VASP 6.6.1, with our DFT code for the band edges and the permittivity, and pydefect 0.10.1 for the correction", "known_error": "Hydrogen's levels were 0.07 eV from measured ones on average in eight semiconductors, though in wide gaps it came out deep where a shallow state is also seen; formation energies were 0.5 eV off for Schottky and Frenkel pairs, nearly all in halides, and a like calculation of neutral oxygen vacancies was 0.8 eV off."}, "notes": ["Charges from +1 to −1 were calculated, in a supercell of 160 atoms whose images lie 9.4 Å apart. There, at one mean-value k-point, away from Γ, VASP relaxed twelve defect structures with PBEsol, and then, with r²SCAN, the best at each charge that the defect held. A relaxation stops, often at its first step in the second functional, once it is predicted to gain under 4 meV more in the first or 8 meV in the second, and that gain is counted. One that runs out of steps may have up to 50 meV left. The size correction (after Kumagai and Oba) uses a static permittivity of 8.5 to 18.9 by axis.", "Only its likeliest places were calculated, so a lower one may have been missed. Only the nearest neighbours are listed, so longer bonds may be left out. In such a compound of Os, HSE06's gap may be too wide as well as too narrow, and the levels' depths err with it. The edges' error also passes into the formation energies of charged states, and of those with a shallow or localised carrier.", "The remaining notes are on the crystal's structure and ground state.", "The gap in r²SCAN is typically 20 to 30% too narrow, by our tests.", "With spin–orbit coupling a gap in r²SCAN is usually too narrow, so it needn't be nearer the real one than the gap without."], "caution": "Some of these results are doubtful; see the notes after them.", "structure": {"cell": {"a": 4.696, "c": 18.359}, "sites": [["Li", "2c", "1/3", "2/3", 0.25], ["Mg", "4e", 0, 0, 0.1493], ["Mg", "4f", "1/3", "2/3", 0.5525], ["Os", "4f", "1/3", "2/3", 0.1046], ["H", "2b", 0, 0, 0.25], ["H", "12k", 0.1648, 0.3296, 0.0514], ["H", "12k", 0.4992, 0.9984, 0.1604]], "relaxed_in": "r²SCAN", "starting_structure": "a calculated one from the Materials Project"}, "values": {"host_band_gap_eV": 4.59, "stable_charges": [1, -1], "transition_levels": [{"charges": "+1/-1", "above_valence_band_eV": 2.89, "below_conduction_band_eV": 1.7}], "formation_energy_with_fermi_level_at_valence_band_top_eV": {"+1": -1.44, "-1": 4.34}, "formation_energy_with_fermi_level_in_mid_gap_eV": 0.85, "growth_for_these_energies": {"chemical_potentials_from_elements_at_0_K_eV": {"H": -0.55}, "in_equilibrium_with": ["elemental Mg", "solid Li₄OsH₆ from the Materials Project", "solid Mg₂OsH₄ (structure by analogy)"]}}, "ground_state": {"method": "r²SCAN", "program": "our DFT code", "energy_above_hull_meV_per_atom": 0, "magnetic_order": "none"}, "notes_on_the_results": {"notes": ["Aligned by the mean electrostatic potential, HSE06's valence-band top lies 0.60 eV below r²SCAN's, and its conduction-band bottom 0.28 eV above r²SCAN's, whose gap is 3.71 eV with the supercell's settings. These values leave out spin–orbit coupling, which narrows the ground state's gap by 0.13 eV. Unless it is said below, a deep level stays put while those edges move, so its depth changes by that edge's shift.", "The level (+1/−1) takes more than one electron at once (negative U), and there the charge 0 lies 1.03 eV higher with its electron self-trapped (and its self-interaction taken out).", "At a charge of −1, it has 3 Li at 1.93 Å and 6 H at 2.21 Å, and 3 Li atoms have moved 0.8 Å towards it. At a charge of +1, it has 1 Os at 1.66 Å, 2 H at 1.79 to 1.82 Å and 1 Li at 1.95 Å.", "By these energies the crystal can't form from H₂ at 1000 K and 1 bar (−0.71 eV for H), so the growth that needs the least of that gas is taken, whether or not it is the best. From H₂ gas at 1000 K and 1 bar, whatever else that would form, H⁺ costs −1.28 eV with the Fermi level at the valence-band top.", "These further numbers aren't settled. The distortion that traps the electron costs 1.29 eV, so that its light would peak at 2.63 eV.", "With the Fermi level at the valence-band top, the formation energy is 2.48 eV at a charge of 0. By these runs that charge is never stable.", "With the Fermi level less than 1.44 eV above the valence-band top, or less than 0.25 eV below the conduction-band bottom, its energy is below zero, so it would form until it had pushed the Fermi level back."]}, "run_times": {"this_property": ["Our DFT code, HSE06 single point with band energies (40 atoms, 16 k-points, bands at 1 k-point): 35 s on 16 vCPUs (AMD EPYC).", "Our DFT code, r²SCAN single point with band energies (40 atoms, 72 k-points, bands at 4 k-points): 14 s on 4 vCPUs (AMD EPYC).", "Our DFT code, r²SCAN DFPT Γ-point phonons, permittivity and Born charges with their ground state (40 atoms, 50 k-points, further k-points of its own for the field's response): 68 s on 16 vCPUs (AMD EPYC).", "pydefect, finite-size charge corrections, 16 runs: 2 to 7 s each on 4 vCPUs, summing to 50 s.", "Its runs, timed or not, include those on the perfect crystal, and any on an element, but not those behind its hull of competing phases."]}}